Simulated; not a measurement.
{"formula": "Ag3SnF7", "space_group": "Cm", "property": "infrared spectrum", "method": {"name": "r²SCAN, from the harmonic vibrations at Γ and the Born charges", "program": "dft", "known_error": "In our tests of r²SCAN on 200 measured infrared and Raman lines of 41 crystals, half of the frequencies were within 1.6% and nine in ten within 7%, soft ones worst, but no intensity was compared with a measurement."}, "notes": ["By symmetry, the optical modes are 17A′ + 13A″, seen in both Raman and infrared spectra.", "Only a few kinds of bond are examined in naming a mode's motion, so it may also stretch others.", "The lines are at their harmonic, transverse frequencies. Stability away from Γ wasn't calculated. Intensities are areas, averaged over directions and for a mole of the formula as it's written. A relative one has the largest as 100. Brackets give the direction of the field that is absorbed. Only the main shares of the kinetic energy are given.", "The values leave out spin–orbit coupling.", "The remaining notes are on the crystal's structure and ground state.", "r²SCAN puts Cu's and Ag's filled d levels too high, so such a compound's gap is typically 1 to 2 eV too narrow, and can close.", "With spin–orbit coupling a gap in r²SCAN is usually too narrow, so it needn't be nearer the real one than the gap without."], "caution": "Some of these results are doubtful; see the notes after them.", "values": {"infrared_active_lines": 30, "strongest_line_cm-1": 265, "its_intensity_km_per_mol": 320, "total_intensity_km_per_mol": 2157, "highest_polar_longitudinal_frequency_cm-1": 571, "lines": [{"frequency_cm-1": 43, "symmetry": "A″ (∥ b)", "relative_intensity": 14, "raman_active": true, "kinetic_energy": "F 74%, Ag 21%"}, {"frequency_cm-1": 61, "symmetry": "A″ (∥ b)", "relative_intensity": 0, "raman_active": true, "kinetic_energy": "Ag 90%"}, {"frequency_cm-1": 62, "symmetry": "A′ (⊥ b)", "relative_intensity": 0, "raman_active": true, "kinetic_energy": "Ag 82%, F 18%"}, {"frequency_cm-1": 69, "symmetry": "A″ (∥ b)", "relative_intensity": 2, "raman_active": true, "kinetic_energy": "F 78%, Ag 22%", "motion": "turns SnF₇ groups"}, {"frequency_cm-1": 69, "symmetry": "A′ (⊥ b)", "relative_intensity": 3, "raman_active": true, "kinetic_energy": "Ag 57%, F 42%"}, {"frequency_cm-1": 77, "symmetry": "A′ (⊥ b)", "relative_intensity": 8, "raman_active": true, "kinetic_energy": "Ag 53%, F 40%"}, {"frequency_cm-1": 82, "symmetry": "A″ (∥ b)", "relative_intensity": 0, "raman_active": true, "kinetic_energy": "Ag 90%"}, {"frequency_cm-1": 97, "symmetry": "A′ (⊥ b)", "relative_intensity": 13, "raman_active": true, "kinetic_energy": "Ag 58%, F 32%"}, {"frequency_cm-1": 105, "symmetry": "A′ (⊥ b)", "relative_intensity": 3, "raman_active": true, "kinetic_energy": "Ag 61%, F 39%"}, {"frequency_cm-1": 114, "symmetry": "A″ (∥ b)", "relative_intensity": 0, "raman_active": true, "kinetic_energy": "Ag 88%"}, {"frequency_cm-1": 129, "symmetry": "A′ (⊥ b)", "relative_intensity": 16, "raman_active": true, "kinetic_energy": "F 62%, Ag 27%"}, {"frequency_cm-1": 140, "symmetry": "A″ (∥ b)", "relative_intensity": 1, "raman_active": true, "kinetic_energy": "F 80%", "motion": "bends SnF₇ groups"}, {"frequency_cm-1": 148, "symmetry": "A′ (⊥ b)", "relative_intensity": 18, "raman_active": true, "kinetic_energy": "Ag 39%, F 31%, Sn 30%"}, {"frequency_cm-1": 152, "symmetry": "A″ (∥ b)", "relative_intensity": 20, "raman_active": true, "kinetic_energy": "F 70%, Ag 19%", "motion": "stretches Ag–F"}, {"frequency_cm-1": 193, "symmetry": "A′ (⊥ b)", "relative_intensity": 16, "raman_active": true, "kinetic_energy": "F 96%", "motion": "bends SnF₇ groups"}, {"frequency_cm-1": 226, "symmetry": "A″ (∥ b)", "relative_intensity": 11, "raman_active": true, "kinetic_energy": "F 94%", "motion": "bends SnF₇ groups"}, {"frequency_cm-1": 230, "symmetry": "A′ (⊥ b)", "relative_intensity": 17, "raman_active": true, "kinetic_energy": "F 86%", "motion": "bends SnF₇ groups"}, {"frequency_cm-1": 254, "symmetry": "A′ (⊥ b)", "relative_intensity": 70, "raman_active": true, "kinetic_energy": "F 65%, Sn 31%", "motion": "bends SnF₇ groups"}, {"frequency_cm-1": 265, "symmetry": "A″ (∥ b)", "relative_intensity": 100, "raman_active": true, "kinetic_energy": "F 66%, Sn 33%", "motion": "bends SnF₇ groups"}, {"frequency_cm-1": 267, "symmetry": "A″ (∥ b)", "relative_intensity": 0, "raman_active": true, "kinetic_energy": "F 99%", "motion": "bends SnF₇ groups"}, {"frequency_cm-1": 273, "symmetry": "A′ (⊥ b)", "relative_intensity": 99, "raman_active": true, "kinetic_energy": "F 75%, Sn 23%", "motion": "bends SnF₇ groups"}, {"frequency_cm-1": 298, "symmetry": "A′ (⊥ b)", "relative_intensity": 20, "raman_active": true, "kinetic_energy": "F 98%", "motion": "stretches Sn–F antisymmetrically"}, {"frequency_cm-1": 346, "symmetry": "A″ (∥ b)", "relative_intensity": 5, "raman_active": true, "kinetic_energy": "F 98%", "motion": "stretches Sn–F antisymmetrically"}, {"frequency_cm-1": 374, "symmetry": "A′ (⊥ b)", "relative_intensity": 8, "raman_active": true, "kinetic_energy": "F 98%", "motion": "bends SnF₇ groups"}, {"frequency_cm-1": 417, "symmetry": "A″ (∥ b)", "relative_intensity": 4, "raman_active": true, "kinetic_energy": "F 99%", "motion": "bends SnF₇ groups"}, {"frequency_cm-1": 426, "symmetry": "A′ (⊥ b)", "relative_intensity": 5, "raman_active": true, "kinetic_energy": "F 99%", "motion": "stretches Sn–F antisymmetrically"}, {"frequency_cm-1": 450, "symmetry": "A′ (⊥ b)", "relative_intensity": 63, "raman_active": true, "kinetic_energy": "F 93%", "motion": "stretches Sn–F antisymmetrically"}, {"frequency_cm-1": 454, "symmetry": "A″ (∥ b)", "relative_intensity": 67, "raman_active": true, "kinetic_energy": "F 89%", "motion": "stretches Sn–F antisymmetrically"}, {"frequency_cm-1": 530, "symmetry": "A′ (⊥ b)", "relative_intensity": 2, "raman_active": true, "kinetic_energy": "F 99%", "motion": "stretches Sn–F symmetrically"}, {"frequency_cm-1": 538, "symmetry": "A′ (⊥ b)", "relative_intensity": 86, "raman_active": true, "kinetic_energy": "F 80%, Sn 20%", "motion": "stretches Sn–F antisymmetrically"}]}, "structure": {"cell": {"a": 7.939, "b": 7.881, "c": 5.92, "beta": 121.99}, "sites": [["Ag", "2a", 0, 0, 0], ["Ag", "4b", 0.0093, 0.2472, 0.3947], ["Sn", "2a", 0.4781, 0, 0.8682], ["F", "2a", 0.2142, 0, 0.4928], ["F", "2a", 0.3209, 0, 0.038], ["F", "2a", 0.637, 0, 0.6998], ["F", "4b", 0.178, 0.3436, 0.1707], ["F", "4b", 0.4046, 0.2462, 0.734]], "relaxed_in": "r²SCAN", "starting_structure": "a calculated one from the Alexandria database"}, "ground_state": {"method": "r²SCAN", "program": "dft", "energy_above_hull_meV_per_atom": 30, "magnetic_order": "none"}, "notes_on_the_results": {"notes": ["The second strongest line, at 273 cm⁻¹, is 99% as strong as the strongest, so a small error could make them change places.", "The Born charges, as means over directions and each element's atoms, are 1.39 for Ag, 4.07 for Sn and −1.18 for F. A line's dipole needn't follow from the mean Born charges, since their principal values run from −1.78 to −0.74 for F."]}, "run_times": {"this_property": ["r²SCAN DFPT Γ-point phonons, permittivity and Born charges with their ground state (11 atoms, 144 k-points, further k-points of its own for the field's response): 77 s on 16 vCPUs (AMD EPYC)."]}}